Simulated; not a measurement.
{"series": "Crystals in P6_3/mmc with 2 Pt and 2 X in the primitive cell: Hall coefficients", "what_changes": "the element X, and at times its site or the structure's type", "about": "These values are gathered from the members' own records, and the series may have further members that aren't given here. A pair of members is compared in the methods that have both. The methods disagree on it if two put it in opposite orders, each by more than any stated margin, and it's otherwise too close to tell if one is within that margin. Signs are counted likewise. A percentage is null where the mean size is within the margin. Agreement between methods doesn't show that they're right.", "quantities": [{"quantity": "the mean weak-field Hall coefficient at 295 K, for equal mean free paths, in 1e-10 m³/C", "methods_and_checks": ["Plane-wave PAW DFT, on perfect crystals at zero pressure, some of which may really be disordered, or stable only at another pressure or temperature. The main method is r²SCAN. Every method takes the main one's 0 K lattice. The transport is semiclassical, and the scattering isn't calculated: all states are assumed to have equal paths. The mean is a third of the Hall tensor's trace, and is negative for electrons. Our Hall coefficients missed their lab check, which was fixed beforehand for equal paths. In 15 nonmagnetic compounds at room temperature, two of them silicides and none an aluminide, the main method's differed from the measured ones by a median 59%, with one sign wrong, and 5 of 14 elements' signs were wrong too. For equal times the compounds' differed by 57%, with no sign wrong. With the phonons' own scattering they differed by 39%, with no sign wrong, in the 14 that gave a value. Most of the measurements are of films or were read off figures, and three doubtful ones were left out. Other studies of three of our worst misses, which we looked for only afterwards, differ from those used by up to tenfold and lie nearer to ours, so these figures may overstate our errors up to twofold."], "members": [{"member": "PtSb (P6_3/mmc)", "note": "In HSE06 the program warned of a possible lower state, with a gap or unpaired spins, though true metals can get that warning too. None was searched for.", "r²SCAN": -1.51, "PBEsol": -1.33, "LAK": -1.56, "HSE06": -1.31, "r²SCAN with spin–orbit coupling": -1.37}, {"member": "BaPt (P6_3/mmc)", "note": "For a field along at least one axis, the Hall coefficient's sign depends on the scattering. In r²SCAN its bands' parts of the mean Hall coefficient for equal paths nearly cancel, so unequal scattering could change even its sign.", "r²SCAN": 0.173, "PBEsol": -3.26, "LAK": 1.41, "HSE06": -5.38, "r²SCAN with spin–orbit coupling": -0.3}, {"member": "PtPb (P6_3/mmc)", "note": "The mean Hall coefficient's sign depends on the scattering: r²SCAN's for equal paths is the opposite of that for equal times, and so may be wrong.", "r²SCAN": -0.566, "PBEsol": -0.257, "LAK": -0.565, "HSE06": -0.193, "r²SCAN with spin–orbit coupling": -0.528}, {"member": "PtBi (P6_3/mmc)", "note": "In HSE06 the program warned of a possible lower state, with a gap or unpaired spins, though true metals can get that warning too. None was searched for.", "r²SCAN": -1.29, "PBEsol": -1.27, "LAK": -1.32, "HSE06": -1.28, "r²SCAN with spin–orbit coupling": -1.35}], "agreement": {"margin": 0.05, "all methods": {"on_each_member's_sign": {"agree": 3, "disagree": 1}, "on_each_pair's_order": {"agree": 2, "disagree": 3, "too_close_to_tell": 1}}, "PBEsol against r²SCAN": {"on_each_member's_sign": {"agree": 3, "disagree": 1}, "on_each_pair's_order": {"agree": 3, "disagree": 3}, "mean_difference": -0.731, "mean_absolute_difference_as_percent_of_the_mean_size": 111.4, "mean_absolute_difference_in_changes_between_members_as_percent_of_their_mean_size": 197.2}, "LAK against r²SCAN": {"on_each_member's_sign": {"agree": 4, "disagree": 0}, "on_each_pair's_order": {"agree": 6, "disagree": 0}, "mean_difference": 0.289, "mean_absolute_difference_as_percent_of_the_mean_size": 37.2, "mean_absolute_difference_in_changes_between_members_as_percent_of_their_mean_size": 67.4}, "HSE06 against r²SCAN": {"on_each_member's_sign": {"agree": 3, "disagree": 1}, "on_each_pair's_order": {"agree": 2, "disagree": 3, "too_close_to_tell": 1}, "mean_difference": -1.24, "mean_absolute_difference_as_percent_of_the_mean_size": 173.4, "mean_absolute_difference_in_changes_between_members_as_percent_of_their_mean_size": 311.2}, "r²SCAN with spin–orbit coupling against r²SCAN": {"on_each_member's_sign": {"agree": 3, "disagree": 1}, "on_each_pair's_order": {"agree": 5, "disagree": 0, "too_close_to_tell": 1}, "mean_difference": -0.0888, "mean_absolute_difference_as_percent_of_the_mean_size": 20.1, "mean_absolute_difference_in_changes_between_members_as_percent_of_their_mean_size": 33.6}}}, {"quantity": "the mean weak-field Hall coefficient at 295 K, for equal relaxation times, in 1e-10 m³/C", "methods_and_checks": ["Plane-wave PAW DFT, on perfect crystals at zero pressure, some of which may really be disordered, or stable only at another pressure or temperature. The main method is r²SCAN. Every method takes the main one's 0 K lattice. The transport is semiclassical, and the scattering isn't calculated: all states are assumed to have equal times. The mean is a third of the Hall tensor's trace, and is negative for electrons. Our Hall coefficients missed their lab check, which was fixed beforehand for equal paths. In 15 nonmagnetic compounds at room temperature, two of them silicides and none an aluminide, the main method's differed from the measured ones by a median 59%, with one sign wrong, and 5 of 14 elements' signs were wrong too. For equal times the compounds' differed by 57%, with no sign wrong. With the phonons' own scattering they differed by 39%, with no sign wrong, in the 14 that gave a value. Most of the measurements are of films or were read off figures, and three doubtful ones were left out. Other studies of three of our worst misses, which we looked for only afterwards, differ from those used by up to tenfold and lie nearer to ours, so these figures may overstate our errors up to twofold."], "members": [{"member": "PtSb (P6_3/mmc)", "note": "In HSE06 the program warned of a possible lower state, with a gap or unpaired spins, though true metals can get that warning too. None was searched for.", "r²SCAN": -0.632, "PBEsol": -0.702, "LAK": -0.517, "HSE06": -0.483, "r²SCAN with spin–orbit coupling": -0.251}, {"member": "BaPt (P6_3/mmc)", "note": "For a field along at least one axis, the Hall coefficient's sign depends on the scattering. In r²SCAN its bands' parts of the mean Hall coefficient for equal paths nearly cancel, so unequal scattering could change even its sign.", "r²SCAN": 18.2, "PBEsol": 20.6, "LAK": 16.2, "HSE06": 20.0, "r²SCAN with spin–orbit coupling": 17.7}, {"member": "PtPb (P6_3/mmc)", "note": "The mean Hall coefficient's sign depends on the scattering: r²SCAN's for equal paths is the opposite of that for equal times, and so may be wrong.", "r²SCAN": 0.093, "PBEsol": 0.139, "LAK": -0.021, "HSE06": 0.027, "r²SCAN with spin–orbit coupling": -0.003}, {"member": "PtBi (P6_3/mmc)", "note": "In HSE06 the program warned of a possible lower state, with a gap or unpaired spins, though true metals can get that warning too. None was searched for.", "r²SCAN": -0.899, "PBEsol": -0.797, "LAK": -0.979, "HSE06": -0.892, "r²SCAN with spin–orbit coupling": -1.0}], "agreement": {"margin": 0.05, "all methods": {"on_each_member's_sign": {"agree": 3, "disagree": 0, "too_close_to_tell": 1}, "on_each_pair's_order": {"agree": 6, "disagree": 0}}, "PBEsol against r²SCAN": {"on_each_member's_sign": {"agree": 4, "disagree": 0}, "on_each_pair's_order": {"agree": 6, "disagree": 0}, "mean_difference": 0.62, "mean_absolute_difference_as_percent_of_the_mean_size": 13.2, "mean_absolute_difference_in_changes_between_members_as_percent_of_their_mean_size": 12.9}, "LAK against r²SCAN": {"on_each_member's_sign": {"agree": 3, "disagree": 0, "too_close_to_tell": 1}, "on_each_pair's_order": {"agree": 6, "disagree": 0}, "mean_difference": -0.52, "mean_absolute_difference_as_percent_of_the_mean_size": 11.6, "mean_absolute_difference_in_changes_between_members_as_percent_of_their_mean_size": 11.0}, "HSE06 against r²SCAN": {"on_each_member's_sign": {"agree": 3, "disagree": 0, "too_close_to_tell": 1}, "on_each_pair's_order": {"agree": 6, "disagree": 0}, "mean_difference": 0.473, "mean_absolute_difference_as_percent_of_the_mean_size": 10.2, "mean_absolute_difference_in_changes_between_members_as_percent_of_their_mean_size": 9.9}, "r²SCAN with spin–orbit coupling against r²SCAN": {"on_each_member's_sign": {"agree": 3, "disagree": 0, "too_close_to_tell": 1}, "on_each_pair's_order": {"agree": 6, "disagree": 0}, "mean_difference": -0.079, "mean_absolute_difference_as_percent_of_the_mean_size": 5.4, "mean_absolute_difference_in_changes_between_members_as_percent_of_their_mean_size": 4.6}}}, {"quantity": "the mean weak-field Hall coefficient at 295 K, for the phonons' own scattering, in 1e-10 m³/C", "methods_and_checks": ["Plane-wave PAW DFT, on perfect crystals at zero pressure, some of which may really be disordered, or stable only at another pressure or temperature. The main method is r²SCAN. The linearised Boltzmann equation was solved at 295 K, at each functional's own 0 K lattice and without spin–orbit coupling, with harmonic phonons and their couplings from density-functional perturbation theory. It leaves out thermal expansion, anharmonicity, defects and all other scattering. The mean is a third of the Hall tensor's trace, and is negative for electrons. Our Hall coefficients missed their lab check, which was fixed beforehand for equal paths. In 15 nonmagnetic compounds at room temperature, two of them silicides and none an aluminide, the main method's differed from the measured ones by a median 59%, with one sign wrong, and 5 of 14 elements' signs were wrong too. For equal times the compounds' differed by 57%, with no sign wrong. With the phonons' own scattering they differed by 39%, with no sign wrong, in the 14 that gave a value. Most of the measurements are of films or were read off figures, and three doubtful ones were left out. Other studies of three of our worst misses, which we looked for only afterwards, differ from those used by up to tenfold and lie nearer to ours, so these figures may overstate our errors up to twofold."], "members": [{"member": "PtSb (P6_3/mmc)", "note": "In HSE06 the program warned of a possible lower state, with a gap or unpaired spins, though true metals can get that warning too. None was searched for.", "r²SCAN": -1.07, "PBEsol": -0.985, "RPBE": -1.28}, {"member": "BaPt (P6_3/mmc)", "note": "In r²SCAN the resistivity hadn't converged with the scattering's mesh.", "r²SCAN": 15.6, "PBEsol": 15.5, "RPBE": 22.7}, {"member": "PtPb (P6_3/mmc)", "note": "In PBEsol the program puts the Hall tensor's numerical error at over 5%.", "r²SCAN": -0.354, "PBEsol": -0.228, "RPBE": -0.968}, {"member": "PtBi (P6_3/mmc)", "note": "In HSE06 the program warned of a possible lower state, with a gap or unpaired spins, though true metals can get that warning too. None was searched for.", "r²SCAN": -1.06, "PBEsol": -0.894, "RPBE": -1.03}], "agreement": {"margin": 0.05, "all methods": {"on_each_member's_sign": {"agree": 4, "disagree": 0}, "on_each_pair's_order": {"agree": 5, "disagree": 0, "too_close_to_tell": 1}}, "PBEsol against r²SCAN": {"on_each_member's_sign": {"agree": 4, "disagree": 0}, "on_each_pair's_order": {"agree": 5, "disagree": 0, "too_close_to_tell": 1}, "mean_difference": 0.0693, "mean_absolute_difference_as_percent_of_the_mean_size": 2.6, "mean_absolute_difference_in_changes_between_members_as_percent_of_their_mean_size": 1.7}, "RPBE against r²SCAN": {"on_each_member's_sign": {"agree": 4, "disagree": 0}, "on_each_pair's_order": {"agree": 5, "disagree": 0, "too_close_to_tell": 1}, "mean_difference": 1.58, "mean_absolute_difference_as_percent_of_the_mean_size": 44.0, "mean_absolute_difference_in_changes_between_members_as_percent_of_their_mean_size": 46.1}}}, {"quantity": "the transverse magnetoresistance at 295 K, in 10 T and for a path of 10 nm, in %", "methods_and_checks": ["Plane-wave PAW DFT, on perfect crystals at zero pressure, some of which may really be disordered, or stable only at another pressure or temperature. The main method is r²SCAN. Every method takes the main one's 0 K lattice. The transport is semiclassical, and the scattering isn't calculated: all states are assumed to have equal paths. It's a mean over three axes at right angles, and has no lab check."], "members": [{"member": "PtSb (P6_3/mmc)", "note": "In HSE06 the program warned of a possible lower state, with a gap or unpaired spins, though true metals can get that warning too. None was searched for.", "r²SCAN": 1.7, "PBEsol": 1.6, "LAK": 1.8, "HSE06": 1.7, "r²SCAN with spin–orbit coupling": 1.6}, {"member": "BaPt (P6_3/mmc)", "r²SCAN": 3.8, "PBEsol": 4.6, "LAK": 3.3, "HSE06": 4.5, "r²SCAN with spin–orbit coupling": 2.6}, {"member": "PtPb (P6_3/mmc)", "r²SCAN": 0.82, "PBEsol": 0.86, "LAK": 0.82, "HSE06": 0.64, "r²SCAN with spin–orbit coupling": 0.94}, {"member": "PtBi (P6_3/mmc)", "note": "In HSE06 the program warned of a possible lower state, with a gap or unpaired spins, though true metals can get that warning too. None was searched for.", "r²SCAN": 1.2, "PBEsol": 1.2, "LAK": 1.2, "HSE06": 1.2, "r²SCAN with spin–orbit coupling": 0.9}], "agreement": {"margin": 0.01, "all methods": {"on_each_member's_sign": {"agree": 4, "disagree": 0}, "on_each_pair's_order": {"agree": 5, "disagree": 1}}, "PBEsol against r²SCAN": {"on_each_member's_sign": {"agree": 4, "disagree": 0}, "on_each_pair's_order": {"agree": 6, "disagree": 0}, "mean_difference": 0.185, "mean_absolute_difference_as_percent_of_the_mean_size": 12.5, "mean_absolute_difference_in_changes_between_members_as_percent_of_their_mean_size": 29.0}, "LAK against r²SCAN": {"on_each_member's_sign": {"agree": 4, "disagree": 0}, "on_each_pair's_order": {"agree": 6, "disagree": 0}, "mean_difference": -0.1, "mean_absolute_difference_as_percent_of_the_mean_size": 8.0, "mean_absolute_difference_in_changes_between_members_as_percent_of_their_mean_size": 19.1}, "HSE06 against r²SCAN": {"on_each_member's_sign": {"agree": 4, "disagree": 0}, "on_each_pair's_order": {"agree": 6, "disagree": 0}, "mean_difference": 0.13, "mean_absolute_difference_as_percent_of_the_mean_size": 11.7, "mean_absolute_difference_in_changes_between_members_as_percent_of_their_mean_size": 28.0}, "r²SCAN with spin–orbit coupling against r²SCAN": {"on_each_member's_sign": {"agree": 4, "disagree": 0}, "on_each_pair's_order": {"agree": 5, "disagree": 1}, "mean_difference": -0.37, "mean_absolute_difference_as_percent_of_the_mean_size": 22.9, "mean_absolute_difference_in_changes_between_members_as_percent_of_their_mean_size": 44.1}}}]}